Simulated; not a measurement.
{"material": "amorphous SiO₂/largely crystalline HfO₂ with an oxide layer of 50% La and 50% Nb", "family": "dipole layers between amorphous silica and largely crystalline hafnia", "design": {"dopant": "La", "codopant": "Nb", "share": 50}, "added_cations_1e14_per_cm2": {"La": 3.63, "Nb": 3.63}, "method": "Learned potentials made this structure. NEP89 quenched the two films, and PET-MAD relaxed them, and then, with every mass set to 25 u, melted the middle of the stack at 5000 K, held it at 3200 K for 4.5 ps, cooled it to 1400 K in 9 ps and then to 100 K, and relaxed it. r²SCAN at 500 eV (PAW, Γ point, dipole correction) then relaxed it for up to 12 steps, towards 0.12 eV/Å. Atoms tagged 0 stayed where the potentials put them, and those tagged 2 moved as one body. The undoped stacks' and crystalline oxides' values were calculated beforehand in the DFT code, with the same PAW files. A threshold shift is the vacuum step of a blank, which is the same stack with a layer of HfO₂, less this stack's.", "check_against_measurements": "This method missed its check: for six elements, differences between mean shifts were 0.32 V off, where 0.25 was allowed and predicting no change gives 0.44. That supports a large change's direction, and not its size. The other quantities are unchecked. No measured shift was compared for Nb.", "limits": "There is no silicon channel, gate metal or fixed charge, and the layer was put at the interface by hand. The potentials have no explicit long-range electrostatics. PET-MAD's energies favour large dipoles more than r²SCAN's do, so it probably exaggerates differences between layers. The slab's free faces can set its gap. The melt's height is fixed by an assumed volume for each oxide, which the added thickness mostly repeats.", "note": "This is one small glass. Its step scatters from glass to glass by 0.6 to 1.2 V, depending on the layer, so only the mean of many is a prediction. A state's shares are as the DFT code divides it among the atoms, and another division would give other shares.", "zero_of_the_shifts": "The blank only adds HfO₂ to HfO₂, which should shift nothing, yet its vacuum step lies 0.26 ± 0.05 V from that of the stack with no layer, for an unknown cause. So the zero of these shifts is unsure by about that much, and those from the blank were mostly more negative than the measured ones.", "threshold_shift_of_all_cells_V": {"mean": -0.347, "standard_error": 0.067, "cells": 127, "mean_from_the_stack_with_no_layer": -0.077}, "r2SCAN": {"vacuum_step_hafnia_less_silica_eV": -1.716, "slab_gap_eV": 3.695, "highest_filled_state_shares": {"O": 0.94, "Si": 0.03, "Hf": 0.0, "La": 0.01, "Nb": 0.01}, "lowest_empty_state_shares": {"O": 0.32, "Si": 0.0, "Hf": 0.06, "La": 0.02, "Nb": 0.59}, "threshold_shift_V": -0.145, "largest_force_left_eV_per_angstrom": 0.078, "dopants": {"La": {"effective_coordination_number": 5.08, "oxygen_bond_angstrom": 2.444, "share_of_its_oxygens_on_Si": 0.39, "share_of_its_oxygens_on_Hf": 0.39}, "Nb": {"effective_coordination_number": 4.93, "oxygen_bond_angstrom": 1.947, "share_of_its_oxygens_on_Si": 0.05, "share_of_its_oxygens_on_Hf": 0.65}}, "Si_O_Si_bridges": 44, "oxygens_on_one_Si": 8, "O_O_bonds": 0}, "structure_from_the_learned_potentials": {"cell_angstrom": [10.5, 10.5, 30.0], "elements": "O O O O Si O Si O O O O O Si O O Si Si Si O Si Si O O O Si O Si O O Si O O O Si O O O O O Si Si O O Si O O O O O Si Si O O O O O O Si Si O Si O O O Si Si O O Si O O Si O Hf Hf O O O O O O O O O O O O Hf O O Hf Hf O O O Hf Hf O O Hf O Hf Hf O Hf Hf Hf Hf O O Hf O Hf O O O O O O O O O O Hf O O O O Hf Hf Hf Hf O O O O Hf O Hf O O Hf O O La O Nb Nb O O O O O O O O O O Nb O La O O La Nb La O O", "tags": "010011110010000101000110111100010010000011101100100010111111000110101101212112222211122112221222111211121121112222121111211121222112122222212111111111111111111111111111", "positions_angstrom": [[7.958, 3.794, 7.848], [6.015, 8.388, 10.256], [5.118, 6.359, 5.548], [9.864, 5.05, 6.298], [2.881, 9.74, 9.756], [0.8, 2.895, 9.974], [3.835, 4.809, 10.803], [5.399, 1.131, 10.984], [9.252, 0.925, 8.0], [0.346, 1.408, 5.867], [4.711, 3.691, 11.707], [6.62, 9.999, 7.862], [1.799, 3.466, 8.811], [5.679, 4.941, 7.637], [5.818, 0.955, 5.689], [10.192, 7.148, 12.505], [1.825, 1.175, 6.544], [2.414, 8.658, 12.687], [1.164, 7.209, 6.755], [4.845, 2.131, 6.24], [5.746, 4.946, 6.004], [6.449, 3.509, 9.901], [6.867, 10.046, 12.728], [1.703, 10.051, 6.55], [0.938, 1.407, 10.607], [3.8, 8.352, 13.381], [6.254, 6.773, 10.586], [7.112, 2.308, 12.109], [5.318, 7.782, 7.878], [0.31, 5.913, 7.329], [3.46, 8.271, 6.203], [7.538, 6.198, 14.904], [8.858, 8.914, 9.029], [5.643, 9.071, 8.811], [2.722, 8.913, 11.113], [2.117, 8.838, 8.628], [7.311, 4.863, 5.54], [4.976, 3.59, 5.488], [1.847, 2.175, 7.832], [2.095, 8.552, 7.03], [9.024, 7.355, 9.531], [1.7, 9.996, 13.378], [7.784, 0.442, 10.292], [9.296, 1.217, 6.37], [6.592, 6.437, 12.137], [3.184, 3.966, 9.539], [4.357, 10.012, 9.129], [9.771, 6.56, 8.355], [7.618, 6.535, 9.708], [6.4, 3.652, 8.321], [5.002, 7.804, 6.278], [8.697, 2.614, 5.794], [9.847, 7.326, 10.926], [8.28, 0.032, 5.821], [10.313, 0.316, 10.244], [2.044, 1.996, 14.59], [2.834, 5.308, 11.926], [9.01, 0.008, 9.334], [6.872, 0.639, 11.621], [9.717, 5.714, 13.148], [6.719, 10.214, 6.225], [3.318, 1.574, 5.966], [5.481, 2.404, 7.75], [0.88, 1.682, 12.209], [1.132, 0.966, 13.619], [8.514, 4.124, 6.352], [2.32, 0.728, 10.104], [6.064, 8.851, 5.6], [5.81, 2.685, 11.131], [4.903, 5.917, 10.223], [1.253, 4.799, 8.062], [0.891, 1.948, 15.824], [6.226, 2.584, 22.688], [8.708, 9.581, 20.37], [7.69, 2.581, 24.081], [7.65, 0.797, 20.723], [9.555, 1.702, 18.587], [0.972, 6.084, 22.692], [0.973, 9.588, 22.688], [0.975, 2.587, 22.698], [8.948, 9.597, 22.49], [3.737, 7.838, 24.447], [7.258, 5.796, 19.265], [6.441, 1.147, 17.348], [10.301, 6.22, 18.748], [6.543, 4.329, 24.51], [3.7, 9.598, 22.492], [6.13, 0.992, 19.361], [10.2, 7.836, 20.823], [3.735, 4.336, 24.458], [5.113, 7.832, 22.982], [7.695, 6.081, 24.08], [3.513, 8.724, 16.353], [1.298, 7.837, 24.5], [8.951, 2.585, 22.499], [5.107, 0.834, 22.98], [5.805, 4.298, 19.006], [4.593, 2.562, 19.035], [6.334, 9.671, 15.627], [10.357, 0.837, 22.983], [2.334, 7.914, 20.575], [6.257, 7.689, 19.238], [0.882, 8.035, 19.123], [6.548, 7.832, 24.506], [3.399, 6.176, 20.405], [3.444, 9.742, 20.356], [7.695, 9.586, 24.077], [3.149, 2.83, 20.374], [1.626, 2.614, 18.905], [2.319, 0.942, 20.575], [2.445, 6.084, 24.077], [6.222, 9.583, 22.692], [2.444, 2.585, 24.086], [8.982, 4.336, 24.454], [2.233, 4.647, 20.239], [1.291, 0.834, 24.509], [2.953, 5.057, 16.597], [0.365, 6.136, 15.935], [7.179, 9.573, 18.931], [4.878, 0.697, 20.918], [8.982, 0.833, 24.455], [10.234, 0.807, 20.822], [4.784, 4.439, 20.845], [9.005, 6.126, 20.319], [6.54, 0.834, 24.506], [7.751, 7.799, 20.62], [3.733, 0.837, 24.454], [1.294, 4.338, 24.512], [10.36, 7.837, 22.978], [8.909, 2.419, 20.36], [9.278, 7.077, 15.157], [10.359, 4.334, 22.986], [8.94, 8.512, 16.383], [8.95, 6.087, 22.494], [8.987, 7.838, 24.448], [3.702, 6.082, 22.494], [2.444, 9.589, 24.076], [3.7, 2.589, 22.5], [5.107, 4.33, 22.985], [9.699, 4.276, 20.781], [6.224, 6.08, 22.695], [1.115, 5.129, 17.375], [4.905, 7.934, 20.72], [4.662, 10.018, 18.67], [7.597, 4.532, 13.472], [4.641, 6.066, 18.774], [3.978, 6.872, 16.828], [0.87, 0.927, 19.006], [1.283, 7.471, 12.778], [7.464, 2.536, 15.142], [2.249, 6.882, 18.109], [9.402, 8.186, 13.499], [1.983, 9.758, 18.847], [5.047, 3.584, 14.452], [0.598, 3.429, 16.328], [10.364, 1.132, 14.716], [9.989, 9.546, 18.793], [4.449, 6.421, 15.119], [4.881, 10.03, 16.675], [5.65, 7.731, 17.294], [3.059, 4.698, 14.125], [4.356, 1.125, 15.902], [7.163, 2.932, 19.53], [8.574, 0.108, 16.635], [5.8, 2.603, 15.857], [6.008, 8.137, 13.775], [5.857, 4.036, 17.045], [0.962, 0.847, 16.994]]}, "structure_after_r2SCAN": {"cell_angstrom": [10.5, 10.5, 30.0], "elements": "O O O O Si O Si O O O O O Si O O Si Si Si O Si Si O O O Si O Si O O Si O O O Si O O O O O Si Si O O Si O O O O O Si Si O O O O O O Si Si O Si O O O Si Si O O Si O O Si O Hf Hf O O O O O O O O O O O O Hf O O Hf Hf O O O Hf Hf O O Hf O Hf Hf O Hf Hf Hf Hf O O Hf O Hf O O O O O O O O O O Hf O O O O Hf Hf Hf Hf O O O O Hf O Hf O O Hf O O La O Nb Nb O O O O O O O O O O Nb O La O O La Nb La O O", "tags": "010011110010000101000110111100010010000011101100100010111111000110101101212112222211122112221222111211121121112222121111211121222112122222212111111111111111111111111111", "positions_angstrom": [[7.958, 3.794, 7.848], [6.04, 8.405, 10.253], [5.118, 6.359, 5.548], [9.864, 5.05, 6.298], [2.886, 9.75, 9.742], [0.791, 2.896, 9.966], [3.838, 4.865, 10.771], [5.411, 1.2, 11.022], [9.252, 0.925, 8.0], [0.346, 1.408, 5.867], [4.672, 3.746, 11.728], [6.62, 9.999, 7.862], [1.799, 3.466, 8.811], [5.679, 4.941, 7.637], [5.818, 0.955, 5.689], [10.311, 7.271, 12.466], [1.825, 1.175, 6.544], [2.571, 8.714, 12.687], [1.164, 7.209, 6.755], [4.845, 2.131, 6.24], [5.746, 4.946, 6.004], [6.411, 3.555, 9.904], [6.995, 10.15, 12.692], [1.703, 10.051, 6.55], [0.938, 1.405, 10.596], [3.955, 8.285, 13.32], [6.278, 6.797, 10.591], [7.144, 2.4, 12.087], [5.318, 7.782, 7.878], [0.31, 5.913, 7.329], [3.46, 8.271, 6.203], [7.755, 6.372, 14.882], [8.858, 8.914, 9.029], [5.643, 9.071, 8.811], [2.802, 8.943, 11.105], [2.117, 8.838, 8.628], [7.311, 4.863, 5.54], [4.976, 3.59, 5.488], [1.847, 2.175, 7.832], [2.095, 8.552, 7.03], [9.058, 7.369, 9.537], [1.978, 10.097, 13.409], [7.77, 0.513, 10.233], [9.296, 1.217, 6.37], [6.599, 6.476, 12.149], [3.179, 3.985, 9.542], [4.357, 10.012, 9.129], [9.771, 6.56, 8.355], [7.663, 6.544, 9.755], [6.4, 3.652, 8.321], [5.002, 7.804, 6.278], [8.697, 2.614, 5.794], [9.949, 7.375, 10.889], [8.28, 0.032, 5.821], [10.299, 0.32, 10.262], [2.331, 2.149, 14.455], [2.874, 5.441, 11.888], [9.009, 0.014, 9.33], [6.921, 0.74, 11.591], [9.89, 5.844, 13.143], [6.719, 10.214, 6.225], [3.318, 1.574, 5.966], [5.481, 2.404, 7.75], [0.935, 1.678, 12.195], [1.376, 1.06, 13.6], [8.514, 4.124, 6.352], [2.306, 0.731, 10.064], [6.064, 8.851, 5.6], [5.801, 2.762, 11.164], [4.947, 5.93, 10.194], [1.253, 4.799, 8.062], [1.256, 2.177, 15.749], [6.555, 2.921, 22.618], [9.05, 9.911, 20.297], [8.02, 2.919, 24.01], [7.994, 1.13, 20.646], [9.916, 2.035, 18.511], [1.302, 6.422, 22.621], [1.302, 9.926, 22.617], [1.305, 2.925, 22.627], [9.278, 9.935, 22.42], [4.066, 8.175, 24.376], [7.591, 6.128, 19.193], [6.776, 1.42, 17.287], [10.632, 6.525, 18.709], [6.872, 4.667, 24.44], [4.029, 9.936, 22.421], [6.462, 1.318, 19.302], [10.534, 8.178, 20.753], [4.064, 4.673, 24.387], [5.442, 8.17, 22.911], [8.024, 6.418, 24.009], [3.802, 9.0, 16.257], [1.627, 8.174, 24.429], [9.28, 2.922, 22.428], [5.436, 1.172, 22.91], [6.156, 4.616, 18.924], [4.926, 2.892, 18.961], [6.588, 9.964, 15.536], [10.686, 1.174, 22.912], [2.668, 8.214, 20.498], [6.597, 8.018, 19.176], [1.207, 8.344, 19.05], [6.877, 8.169, 24.436], [3.739, 6.488, 20.339], [3.774, 10.058, 20.29], [8.024, 9.923, 24.006], [3.493, 3.151, 20.304], [1.955, 2.976, 18.84], [2.65, 1.275, 20.494], [2.774, 6.422, 24.006], [6.552, 9.921, 22.621], [2.773, 2.923, 24.015], [9.312, 4.673, 24.384], [2.569, 4.965, 20.22], [1.62, 1.172, 24.439], [3.225, 5.355, 16.522], [0.567, 6.346, 15.93], [7.519, 9.896, 18.874], [5.198, 1.042, 20.852], [9.311, 1.171, 24.385], [10.573, 1.136, 20.751], [5.131, 4.772, 20.773], [9.332, 6.455, 20.248], [6.869, 1.172, 24.435], [8.086, 8.133, 20.562], [4.062, 1.174, 24.383], [1.624, 4.676, 24.441], [10.689, 8.174, 22.908], [9.251, 2.751, 20.274], [9.481, 7.26, 15.119], [10.688, 4.671, 22.915], [9.18, 8.718, 16.331], [9.279, 6.424, 22.424], [9.316, 8.176, 24.377], [4.032, 6.419, 22.424], [2.773, 9.926, 24.005], [4.029, 2.926, 22.429], [5.436, 4.668, 22.915], [10.019, 4.608, 20.719], [6.553, 6.417, 22.624], [1.412, 5.367, 17.324], [5.242, 8.252, 20.652], [4.983, 10.344, 18.622], [7.829, 4.655, 13.432], [4.968, 6.369, 18.685], [4.265, 7.166, 16.798], [1.231, 1.257, 18.938], [1.378, 7.604, 12.799], [7.813, 2.733, 15.1], [2.554, 7.17, 18.031], [9.478, 8.322, 13.41], [2.316, 10.06, 18.808], [5.455, 3.836, 14.392], [0.976, 3.669, 16.209], [10.675, 1.272, 14.764], [10.32, 9.868, 18.704], [4.834, 6.636, 15.156], [5.167, 10.303, 16.616], [5.917, 8.121, 17.266], [3.439, 4.946, 14.051], [4.657, 1.44, 15.892], [7.505, 3.254, 19.452], [8.887, 0.34, 16.59], [6.154, 2.843, 15.834], [6.226, 8.255, 13.77], [6.232, 4.305, 16.982], [1.422, 1.139, 16.965]]}, "run_times": ["melt and quench of 2 cells with the learned potential PET-MAD, 64 runs (168 atoms): 2,417 to 5,120 s each on 4 vCPUs (AMD EPYC, Intel Xeon).", "r²SCAN relaxation, 127 runs (168 atoms): 125 to 1,059 s each on 16 vCPUs (AMD EPYC, Intel Xeon).", "HSE06 single point, 4 runs (168 atoms): 414 to 1,059 s each on 16 vCPUs (AMD EPYC, Intel Xeon)."]}